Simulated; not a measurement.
{"series": "Permittivity and gap: perovskite CaTiO₃ with 1 Sr for Ca and 1 M for Ti in 8 formula units, with its cations in a quasi-random order, stress-free", "what_changes": "M", "about": "These values are gathered from the members' own records, and the series may have further members that aren't given here. A pair of members is compared in the methods that have both. The methods disagree on it if two put it in opposite orders, each by more than any stated margin, and it's otherwise too close to tell if one is within that margin. Signs are counted likewise. A percentage is null where the mean size is within the margin. Agreement between methods doesn't show that they're right.", "quantities": [{"quantity": "1000 over the mean static permittivity", "methods_and_checks": ["DFT in VASP at 0 K, in small ordered cells, from structures that the learned potential PET-MAD proposed. Each functional has its own relaxations. A ferroelectric cell's permittivity is that of one frozen domain. So a dopant or strain that makes it more polar can lower it here, and yet raise it at room temperature, by bringing the Curie point nearer. No such permittivity has a check against measurements. Of the checks against measurements that bear on such cells, r²SCAN+rVV10 passed 2 and missed 3, as the members' records say. It missed the check of changes with doping and alloying. A doped cell is one arrangement in one shape of cell, either of which can decide the sign of a change. Undoped CaTiO₃'s permittivity in r²SCAN+rVV10 is about 290 to 590 along its axes, against a measured 170 at room temperature (quoted by Železný and others)."], "members": [{"member": "Hf", "note": "By formal charges, its ions' shifts give a polarisation in µC/cm² of 10.4 in r²SCAN+rVV10, 11.2 in PBEsol and 5.9 in the LDA. Its own record lists a doubt.", "r²SCAN+rVV10": 4.9, "PBEsol": 6.6, "LDA": 5.0}, {"member": "Zr", "note": "By formal charges, its ions' shifts give a polarisation in µC/cm² of 8 in r²SCAN+rVV10, 8.4 in PBEsol and 6.5 in the LDA. Its own record lists a doubt.", "r²SCAN+rVV10": 6.7, "PBEsol": 7.4, "LDA": 5.2}], "agreement": {"margin": 0.3, "all methods": {"on_each_member's_sign": {"agree": 2, "disagree": 0}, "on_each_pair's_order": {"agree": 0, "disagree": 0, "too_close_to_tell": 1}}, "PBEsol against r²SCAN+rVV10": {"on_each_member's_sign": {"agree": 2, "disagree": 0}, "on_each_pair's_order": {"agree": 1, "disagree": 0}, "mean_difference": 1.2, "mean_absolute_difference_as_percent_of_the_mean_size": 20.7, "mean_absolute_difference_in_changes_between_members_as_percent_of_their_mean_size": 55.6}, "LDA against r²SCAN+rVV10": {"on_each_member's_sign": {"agree": 2, "disagree": 0}, "on_each_pair's_order": {"agree": 0, "disagree": 0, "too_close_to_tell": 1}, "mean_difference": -0.7, "mean_absolute_difference_as_percent_of_the_mean_size": 13.8, "mean_absolute_difference_in_changes_between_members_as_percent_of_their_mean_size": 88.9}}}, {"quantity": "the permittivity between fields of ±1 MV/cm along the most polarisable axis", "methods_and_checks": ["DFT in VASP at 0 K, in small ordered cells, from structures that the learned potential PET-MAD proposed. Each functional has its own relaxations. Of the checks against measurements that bear on such cells, r²SCAN+rVV10 passed none and missed 1, as the members' records say. A doped cell is one arrangement in one shape of cell, either of which can decide the sign of a change."], "members": [{"member": "Hf", "note": "Its own record lists a doubt.", "r²SCAN+rVV10": 160.0, "PBEsol": 173.0, "LDA": 139.0}, {"member": "Zr", "note": "Its own record lists a doubt.", "r²SCAN+rVV10": 169.0, "PBEsol": 180.0, "LDA": 143.0}], "agreement": {"margin": 4.3, "all methods": {"on_each_member's_sign": {"agree": 2, "disagree": 0}, "on_each_pair's_order": {"agree": 0, "disagree": 0, "too_close_to_tell": 1}}, "PBEsol against r²SCAN+rVV10": {"on_each_member's_sign": {"agree": 2, "disagree": 0}, "on_each_pair's_order": {"agree": 1, "disagree": 0}, "mean_difference": 12.0, "mean_absolute_difference_as_percent_of_the_mean_size": 7.3, "mean_absolute_difference_in_changes_between_members_as_percent_of_their_mean_size": 22.2}, "LDA against r²SCAN+rVV10": {"on_each_member's_sign": {"agree": 2, "disagree": 0}, "on_each_pair's_order": {"agree": 0, "disagree": 0, "too_close_to_tell": 1}, "mean_difference": -23.5, "mean_absolute_difference_as_percent_of_the_mean_size": 14.3, "mean_absolute_difference_in_changes_between_members_as_percent_of_their_mean_size": 55.6}}}, {"quantity": "the gap, in eV", "methods_and_checks": ["DFT in VASP at 0 K, in small ordered cells, from structures that the learned potential PET-MAD proposed. Each functional has its own relaxations, but for the hybrids and any G₀W₀, which are on the r²SCAN+rVV10 structures. Of the checks against measurements that bear on such cells, HSE06 passed 1 and missed none, as the members' records say. A doped cell is one arrangement in one shape of cell, either of which can decide the sign of a change."], "members": [{"member": "Hf", "note": "Its own record lists a doubt.", "r²SCAN+rVV10": 2.82, "PBEsol": 2.47, "LDA": 2.38, "HSE06": 4.0, "dielectric-dependent hybrid": 4.0}, {"member": "Zr", "note": "Its own record lists a doubt.", "r²SCAN+rVV10": 2.84, "PBEsol": 2.48, "LDA": 2.4, "HSE06": 4.02, "dielectric-dependent hybrid": 4.01}], "agreement": {"margin": 0.02, "all methods": {"on_each_member's_sign": {"agree": 2, "disagree": 0}, "on_each_pair's_order": {"agree": 0, "disagree": 0, "too_close_to_tell": 1}}, "PBEsol against r²SCAN+rVV10": {"on_each_member's_sign": {"agree": 2, "disagree": 0}, "on_each_pair's_order": {"agree": 0, "disagree": 0, "too_close_to_tell": 1}, "mean_difference": -0.355, "mean_absolute_difference_as_percent_of_the_mean_size": 12.5, "mean_absolute_difference_in_changes_between_members_as_percent_of_their_mean_size": 50.0}, "LDA against r²SCAN+rVV10": {"on_each_member's_sign": {"agree": 2, "disagree": 0}, "on_each_pair's_order": {"agree": 0, "disagree": 0, "too_close_to_tell": 1}, "mean_difference": -0.44, "mean_absolute_difference_as_percent_of_the_mean_size": 15.5, "mean_absolute_difference_in_changes_between_members_as_percent_of_their_mean_size": 0.0}, "HSE06 against r²SCAN+rVV10": {"on_each_member's_sign": {"agree": 2, "disagree": 0}, "on_each_pair's_order": {"agree": 0, "disagree": 0, "too_close_to_tell": 1}, "mean_difference": 1.18, "mean_absolute_difference_as_percent_of_the_mean_size": 41.7, "mean_absolute_difference_in_changes_between_members_as_percent_of_their_mean_size": 0.0}, "dielectric-dependent hybrid against r²SCAN+rVV10": {"on_each_member's_sign": {"agree": 2, "disagree": 0}, "on_each_pair's_order": {"agree": 0, "disagree": 0, "too_close_to_tell": 1}, "mean_difference": 1.18, "mean_absolute_difference_as_percent_of_the_mean_size": 41.5, "mean_absolute_difference_in_changes_between_members_as_percent_of_their_mean_size": 50.0}}}]}